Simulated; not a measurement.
{"formula": "MnFe15", "space_group": "Pm-3m", "property": "Bader charges", "method": {"name": "r²SCAN, with Bader's analysis of the density", "program": "our DFT code", "known_error": "In our tests on over 100 crystals, our DFT code's and VASP's mean charges of an element differed by 0.01 e in the median, and by about 0.3 e at most, in perchlorates, where our DFT code's match a calculation with all the electrons."}, "notes": ["Sites are numbered by element in the order of the structure's list, and are given only where an element's atoms differ by 0.05 e or more.", "A Bader charge is not an oxidation state: in a salt it's usually smaller, and in an alloy it also counts how the atoms share the space.", "Our own script averages the atoms' charges, and gives any maximum of the density on a bond between two like atoms of a non-metal or metalloid to those atoms.", "Electrons between the atoms, as in an electride, count as an atom's unless the density has a maximum there.", "The remaining notes are on the crystal's structure and ground state.", "r²SCAN puts the magnetic metals Cr, Fe and Co too low in energy beside many of their compounds, so one that has been made can seem unstable, most of all where that element is among its competing phases.", "r²SCAN can give a metal moments that are too large, or that the real one lacks, and can choose the wrong order."], "structure": {"cell": {"a": 5.732}, "sites": [["Mn", "1a", 0, 0, 0], ["Fe", "1b", 0.5, 0.5, 0.5], ["Fe", "3c", 0, 0.5, 0.5], ["Fe", "3d", 0.5, 0, 0], ["Fe", "8g", 0.2528, 0.2528, 0.2528]], "relaxed_in": "r²SCAN", "starting_structure": "a guess, made by putting other elements into another crystal's structure, and relaxing or resizing it with learned potentials"}, "values": {"mean_charges_e": {"Mn": 0.3, "Fe": -0.02}, "charges_of_unlike_sites_e": {"Fe1": -0.03, "Fe2": 0.02, "Fe3": -0.04, "Fe4": -0.03}, "mean_basin_volumes_Å3": {"Mn": 11.7, "Fe": 11.8}}, "ground_state": {"method": "r²SCAN", "program": "our DFT code", "energy_above_hull_meV_per_atom": 25, "magnetic_order": "ferrimagnetic"}, "run_times": {"this_property": ["Our DFT code, r²SCAN single point with Bader charges (16 atoms, 1,024 k-points, spin-polarised): 46 s on 16 vCPUs (AMD EPYC)."]}}